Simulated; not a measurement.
{"formula": "Sr8CuIn2", "space_group": "C2/m", "property": "relaxed structure and formation energy", "method": {"name": "r²SCAN", "program": "dft", "known_error": "On alloys and other crystals with few anions or none in our tests, it missed measured formation enthalpies by 0.05 eV per atom and volumes by 1.5% on average. Its competing phases and elements may have used any of our builds. Put on one zero, their energies agreed within 0.13 meV per atom in nine of ten, but about one magnetic run in fifty ended in another state."}, "notes": ["A learned potential took the relaxation's first steps, and DFT finished it. No distortion of lower symmetry was looked for, except any that an order of spins or orbitals brings, so the crystal may be unstable against one.", "In our tests the cohesive energies of 22 transition metals missed by 0.4 eV per atom on average, and a compound carries its elements' errors in proportion.", "The states at the Fermi level are averaged over about 0.1 eV.", "A label such as Sr1 counts that element's sites, in the structure's order."], "values": {"formation_energy_eV_per_atom": null, "cohesive_energy_eV_per_atom": 2.3, "band_gap_eV": 0.0, "states_at_fermi_level_per_eV_per_atom": 0.57, "unenhanced_sommerfeld_coefficient_mJ_per_K2_per_mol_of_atoms": 1.34, "density_g_per_cm3": 3.75, "volume_Å3_per_atom": 40.05, "magnetic_order": "antiferromagnetic", "kind_of_order_is_decided_in_this_method": true, "net_moment_μB_per_formula_unit": 0.0, "dimensions_of_bonding": 3, "is_polar": false, "nearest_neighbours_Å": {"Sr–Cu": 3.37, "Sr–In": 3.39}, "neighbours": {"Sr1": "1 Cu at 3.40 Å, 2 In at 3.69 Å and 8 Sr at 3.88 to 4.36 Å", "Sr2": "1 Cu at 3.37 Å, 3 In (1 at 3.49 and 2 at 3.59 Å) and 6 Sr at 3.87 to 3.92 Å", "Sr3": "3 In (1 at 3.39 and 2 at 3.66 Å) and 8 Sr at 3.88 to 4.17 Å", "Sr4": "1 In at 3.42 Å, 2 Cu at 3.43 Å and 10 Sr (5 at 3.78 to 3.88 and 5 at 4.41 to 4.65 Å)", "Cu": "8 Sr (2 at 3.37, 2 at 3.40 and 4 at 3.43 Å) [cube]", "In": "9 Sr at 3.39 to 3.69 Å"}, "energy_above_hull_meV_per_atom": null}, "structure": {"cell": {"a": 20.446, "b": 5.734, "c": 7.895, "beta": 107.83}, "sites": [["Sr", "4i", 0.0954, 0, 0.4368], ["Sr", "4i", 0.1591, 0, 0.9584], ["Sr", "4i", 0.2916, 0, 0.6949], ["Sr", "4i", 0.4722, 0, 0.2071], ["Cu", "2a", 0, 0, 0], ["In", "4i", 0.3178, 0, 0.2915]], "relaxed_in": "r²SCAN", "before_relaxation": {"source": "a calculated one from the Alexandria database", "space_group": "C2/m", "cell": {"a": 20.418, "b": 5.795, "c": 7.865, "beta": 107.6}, "sites": [["Sr", "4i", 0.0954, 0, 0.4335], ["Sr", "4i", 0.1576, 0, 0.9584], ["Sr", "4i", 0.2918, 0, 0.6967], ["Sr", "4i", 0.4726, 0, 0.2091], ["Cu", "2a", 0, 0, 0], ["In", "4i", 0.317, 0, 0.2881]]}}, "notes_on_the_results": {"notes": ["The energy above the hull has no value, since the competing phases weren't searched for spins that no one atom holds, which could lower them too. Nor were the elements, so the formation energy, which such spins could change by much of its size, has no value either.", "The spin density's absolute value adds up to 2.13 μB per formula unit, and the moments within atomic spheres, without their signs, to 0.26. Before it's relaxed, this state lies 6.1 meV per atom below the one without spin. Another pattern of the spins is too close in energy to rank, so the pattern is in doubt, and with it the bands near the Fermi level. DFT often gives a metal weak moments that the real one lacks, so this one's may not be real."]}, "run_times": {"relaxation_and_ground_state": ["The learned potential PET-MAD, first guess at the structure, which DFT may not use (11 atoms): 10 s on 4 vCPUs (AMD EPYC).", "r²SCAN single point, 2 runs (11 atoms): 12 s (72 k-points, light settings) and 42 s (24 k-points, spin-polarised) on 4 vCPUs (AMD EPYC).", "r²SCAN single point, 8 runs (11 atoms, 72 k-points, spin-polarised, light settings): 9 to 35 s each on 16 vCPUs (AMD EPYC), summing to 2.9 min.", "r²SCAN relaxation, 2 runs (11 atoms): 16 s (200 k-points, 2 steps) and 20 s (100 k-points, 6 steps) on 16 vCPUs (AMD EPYC).", "r²SCAN single point, 20 runs: from 15 s (11 atoms, 48 k-points, light settings) to 17 min (22 atoms, 120 k-points, spin-polarised) on 4 vCPUs (Intel Xeon), summing to 74 min.", "r²SCAN single point (22 atoms, 120 k-points, spin-polarised): 10 min on 16 vCPUs (Intel Xeon).", "r²SCAN relaxation (11 atoms, 240 k-points, spin-polarised, 5 steps): 6.6 min on 16 vCPUs (Intel Xeon).", "r²SCAN single point with band energies (11 atoms, 240 k-points, bands at 180 k-points, spin-polarised): 2.4 min on 16 vCPUs (Intel Xeon).", "Together these used 11 vCPU-hours."]}}